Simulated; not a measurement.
{"formula": "Fe5Sn", "space_group": "Cmmm", "property": "relaxed structure and formation energy", "method": {"name": "r²SCAN", "program": "dft", "known_error": "On magnetic metals in our tests, it missed measured formation enthalpies by 0.08 eV per atom and volumes by 2% on average. Its competing phases and elements may have used any of our builds. Put on one zero, their energies agreed within 0.13 meV per atom in nine of ten, but about one magnetic run in fifty ended in another state."}, "notes": ["A learned potential took the relaxation's first steps, and DFT finished it. No distortion of lower symmetry was looked for, except any that an order of spins or orbitals brings, so the crystal may be unstable against one.", "The values with spin–orbit coupling rest on a further run, with no atom moved and the spins started along c. All the others leave it out.", "The hull is built from a list of measured and predicted phases of these elements, in the same method. Most of those were relaxed by a learned potential and then loosely by DFT, which in a few left the potential's cell as it was.", "In our tests the cohesive energies of 22 transition metals missed by 0.4 eV per atom on average, and a compound carries its elements' errors in proportion.", "The states at the Fermi level are averaged over about 0.1 eV.", "A label such as Fe1 counts that element's sites, in the structure's order.", "The formation energy is relative to ferromagnetic bcc Fe and grey Sn.", "r²SCAN puts the magnetic metals Cr, Fe and Co too low in energy beside many of their compounds, so one that has been made can seem unstable, most of all where that element is among its competing phases. In our tests, the formation energies of CoSb, Co₂P, Zr₂Co, HfCo₂, FeGe, FeSi and Cr₃Si lay about 0.1 to 0.2 eV per atom above measured ones, but those of Pt's alloys with Cr or Fe (CrPt₃, FePt, FePt₃ and Fe₃Pt) lay about as far below. r²SCAN puts grey tin, the reference for Sn, about 0.1 eV per atom too far below white tin, the metal (against the real difference in Mehl et al., arXiv:2010.07168). So a metal's formation energy can be about 0.1 eV too high for each Sn atom, as our fit to measured intermetallics also finds, with a wide scatter. That changes its energy above the hull only where elemental Sn is a competing phase.", "r²SCAN can give a metal moments that are too large, or that the real one lacks, and can choose the wrong order."], "structure": {"cell": {"a": 4.204, "b": 8.873, "c": 4.238}, "sites": [["Fe", "2a", 0, 0, 0], ["Fe", "4i", 0, 0.3229, 0], ["Fe", "4j", 0, 0.1778, 0.5], ["Sn", "2c", 0.5, 0, 0.5]], "relaxed_in": "r²SCAN", "before_relaxation": {"source": "a calculated one from the Alexandria database", "space_group": "Cmmm", "cell": {"a": 4.165, "b": 8.954, "c": 4.162}, "sites": [["Fe", "2a", 0, 0, 0], ["Fe", "4i", 0, 0.3223, 0], ["Fe", "4j", 0, 0.1771, 0.5], ["Sn", "2c", 0.5, 0, 0.5]]}}, "values": {"formation_energy_eV_per_atom": 0.054, "energy_above_hull_meV_per_atom": 54, "cohesive_energy_eV_per_atom": 4.38, "band_gap_eV": 0.0, "states_at_fermi_level_per_eV_per_atom": 0.68, "unenhanced_sommerfeld_coefficient_mJ_per_K2_per_mol_of_atoms": 1.59, "density_g_per_cm3": 8.36, "volume_Å3_per_atom": 13.17, "magnetic_order": "ferromagnetic", "kind_of_order_is_decided_in_this_method": true, "net_moment_μB_per_formula_unit": 13.08, "formation_energy_with_spin_orbit_eV_per_atom": 0.054, "band_gap_with_spin_orbit_eV": 0.0, "states_at_fermi_level_with_spin_orbit_per_eV_per_atom": 0.67, "dimensions_of_bonding": 3, "is_polar": false, "nearest_neighbours_Å": {"Fe–Fe": 2.46, "Fe–Sn": 2.63}, "neighbours": {"Fe1": "10 Fe (4 at 2.62, 4 at 2.64 and 2 at 2.87 Å) and 4 Sn at 2.98 Å", "Fe2": "7 Fe at 2.47 to 2.87 Å and 2 Sn at 2.64 Å", "Fe3": "6 Fe (2 at 2.46, 2 at 2.48 and 2 at 2.64 Å) and 3 Sn (2 at 2.63 and 1 at 2.86 Å)", "Sn": "14 Fe at 2.63 to 2.98 Å"}, "lowest_mixture_of_other_formulas": [{"formula": "Fe", "share_of_atoms": 0.833}, {"formula": "Sn", "share_of_atoms": 0.167}], "energy_above_that_mixture_meV_per_atom": 54}, "notes_on_the_results": {"notes": ["Another structure of this formula, one from Alexandria in space group P-3m1, lies 5 meV per atom below the crystal, which counts as a tie, and has nearly the same volume."]}, "run_times": {"relaxation_and_ground_state": ["The learned potential PET-OMat, first guess at the structure, which DFT may not use (6 atoms): 9 s on 4 vCPUs (AMD EPYC).", "r²SCAN single point, 16 runs: from 7 s (6 atoms, 400 k-points, light settings) to 34 s (6 atoms, 1,152 k-points, spin-polarised) on 4 vCPUs (AMD EPYC), summing to 4.7 min.", "r²SCAN single point, 15 runs (12 atoms, spin-polarised): from 6 s (240 k-points, light settings) to 22 s (576 k-points) on 16 vCPUs (AMD EPYC), summing to 2.5 min.", "r²SCAN relaxation, 4 runs (spin-polarised): from 11 s (12 atoms, 252 k-points, 2 steps) to 41 s (12 atoms, 320 k-points, 7 steps) on 16 vCPUs (AMD EPYC), summing to 86 s.", "r²SCAN single point (12 atoms, 200 k-points, spin-polarised, light settings): 91 s on 4 vCPUs (AMD EPYC).", "r²SCAN single point with band energies (6 atoms, 1,152 k-points, bands at 456 k-points, spin-polarised): 24 s on 16 vCPUs (AMD EPYC).", "r²SCAN single point with density of states (6 atoms, 300 k-points, 2,400-point k-mesh for the density of states, spin-polarised): 15 s on 16 vCPUs (AMD EPYC).", "r²SCAN+SOC single point with density of states (6 atoms, 300 k-points, 2,400-point k-mesh for the density of states): 31 s on 16 vCPUs (AMD EPYC).", "Together these used 1.8 vCPU-hours."]}}